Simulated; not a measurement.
{"formula": "CaAlSiO4F", "space_group": "C2/c", "property": "refractive index and optical absorption", "method": {"name": "r²SCAN by independent particles, moved to HSE06's gap, without excitons, local fields, phonons or spin–orbit coupling", "program": "dft", "known_error": "In our tests on 54 crystals with direct gaps over 1.2 eV, it missed the refractive index measured below the gap by 3% on average, while Abbe numbers were about a quarter too high, and absorption near the edge was often only half the measured."}, "notes": ["The onsets share the error of HSE06's gap. In our tests on 19 crystals other than halides to which it gave over 6 eV, HSE06 missed the measured gap, mostly an edge of absorption, by 0.65 eV on average, and was usually too narrow.", "The remaining notes are on the crystal's structure and ground state.", "The gap in r²SCAN is typically 20 to 30% too narrow, by our tests."], "values": {"refractive_index_at_long_wavelengths": 1.64, "electronic_permittivity": 2.69, "refractive_index_at_589_nm": 1.65, "refractive_index_at_589_nm_by_polarisation": {"at 24° from c": 1.64, "at 48° from a": 1.65, "along b": 1.66}, "birefringence_at_long_wavelengths": 0.027, "birefringence_at_589_nm": 0.027, "abbe_number": 81, "onset_of_direct_absorption_at_1_per_μm_eV": 8.08, "onset_above_band_gap_eV": 0.81, "onset_of_direct_absorption_at_10_per_μm_eV": 8.67, "direct_absorption_at_589_nm_per_μm": 0, "efficiency_of_an_ideal_solar_cell_0.5_μm_thick_by_direct_absorption_percent": 0.0}, "structure": {"cell": {"a": 6.445, "b": 8.502, "c": 6.922, "beta": 114.81}, "sites": [["Ca", "4e", 0, 0.3357, 0.25], ["Al", "4a", 0, 0, 0], ["Si", "4e", 0, 0.6855, 0.25], ["O", "8f", 0.0981, 0.2054, 0.6113], ["O", "8f", 0.1959, 0.4345, 0.9076], ["F", "4e", 0, 0.0677, 0.25]], "relaxed_in": "r²SCAN", "starting_structure": "a measured one from the Crystallography Open Database"}, "ground_state": {"method": "r²SCAN", "program": "dft", "energy_above_hull_meV_per_atom": 0, "magnetic_order": "none"}, "notes_on_the_results": {"notes": ["Every transition is moved up by 1.09 eV, which makes the least direct gap 7.27 eV, as in HSE06. That is also its band gap.", "The transition across r²SCAN's least direct gap, at Γ, is forbidden or nearly so: its Kane energy 2|p|²/m is under 0.01 eV. The first transition at that point whose mean Kane energy is 1 eV or more lies 0.88 eV higher.", "Direct absorption that is under 1 per μm, but can still matter in a thick piece, begins at the least direct gap of 7.27 eV.", "Some polarisation reaches 1 per μm at 7.57 eV, and at 8.17 eV all of them do, a spread of 0.60 eV.", "Up to 14 eV, the mean ε₂, smoothed, has peaks of 3.5 at 10.4 eV, 3.4 at 11.0 eV and 2.6 at 13.0 eV."]}, "run_times": {"this_property": ["HSE06 single point (16 atoms, 30 k-points): 15 s on 16 vCPUs (AMD EPYC).", "r²SCAN single point with independent-particle optics, 2 runs (16 atoms, 96 k-points): 23 s (1 k-point for the optics, 40 empty bands) and 6.0 min (54 empty bands) on 4 vCPUs.", "Together these used 30 vCPU-minutes."]}}